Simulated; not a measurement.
{"formula": "Li4BeBr6", "space_group": "Cc", "property": "band gap", "method": {"name": "HSE06, without phonons or spin–orbit coupling, but for the values that name the coupling", "program": "dft"}, "structure": {"cell": {"a": 12.526, "b": 7.189, "c": 12.523, "beta": 110.11}, "sites": [["Li", "4a", 0, 0.0732, 0], ["Li", "4a", 0.1393, 0.2861, 0.3452], ["Li", "4a", 0.3269, 0.3899, 0.6952], ["Li", "4a", 0.35, 0.1069, 0.0075], ["Be", "4a", 0.0761, 0.2331, 0.7588], ["Br", "4a", 0.1271, 0.4784, 0.6863], ["Br", "4a", 0.14, 0.015, 0.2035], ["Br", "4a", 0.1465, 0.2548, 0.9427], ["Br", "4a", 0.3278, 0.2459, 0.5098], ["Br", "4a", 0.392, 0.2679, 0.2023], ["Br", "4a", 0.4542, 0.2685, 0.8878]], "relaxed_in": "r²SCAN+rVV10", "starting_structure": "a calculated one from the Alexandria database"}, "values": {"band_gap_eV": 6.05, "gap_type": "direct", "valence_top_at": "Γ", "conduction_bottom_at": "Γ", "least_direct_gap_eV": 6.05, "band_gap_with_spin_orbit_eV": 5.95}, "ground_state": {"method": "r²SCAN+rVV10", "program": "dft", "energy_above_hull_meV_per_atom": 16, "band_gap_eV": 5.47, "magnetic_order": "none"}, "notes_on_the_results": {"notes": ["The gap with spin–orbit coupling is HSE06's, less the 0.10 eV that the coupling takes from the gap in r²SCAN on this structure."], "on_the_method": {"known_error": "In our tests on 19 halides to which it gave over 6 eV, HSE06 was 2 eV narrower than the measured gap on average."}}, "run_times": {"this_property": ["HSE06 single point with band energies (22 atoms, 15 k-points, bands at 5 k-points): 30 s on 16 vCPUs (Intel Xeon).", "r²SCAN single point (22 atoms, 24 k-points): 23 s on 4 vCPUs (Intel Xeon).", "r²SCAN single point (22 atoms, 81 k-points): 15 s on 16 vCPUs (Intel Xeon).", "r²SCAN single point with band energies (22 atoms, 24 k-points, bands at 54 k-points): 8 s on 16 vCPUs (AMD EPYC).", "r²SCAN single point with band energies (22 atoms, 24 k-points, bands at 5 k-points): 29 s on 4 vCPUs (Intel Xeon).", "r²SCAN+SOC single point with band energies (22 atoms, 24 k-points, with a search for the band edges over many further k-points): 44 s on 16 vCPUs (AMD EPYC).", "Together these used 29 vCPU-minutes.", "Of these, the runs added for a study of the band edges with spin–orbit coupling (methods run: r²SCAN, r²SCAN+SOC) used 21 vCPU-minutes.", "A calculation may also rest on runs that weren't added for it."]}}